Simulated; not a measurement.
{"formula": "Al2SnO(BO3)2", "space_group": "R32", "property": "infrared spectrum", "method": {"name": "r²SCAN, from the harmonic vibrations at Γ and the Born charges", "program": "dft", "known_error": "In our tests of r²SCAN on 200 measured infrared and Raman lines of 41 crystals, half of the frequencies were within 1.6% and nine in ten within 7%, soft ones worst, but no intensity was compared with a measurement."}, "notes": ["By symmetry, the optical modes are 5A1, seen in Raman spectra alone; 6A2, seen in infrared spectra alone; and 11E, seen in both Raman and infrared spectra.", "Only a few kinds of bond are examined in naming a mode's motion, so it may also stretch others.", "The lines are at their harmonic, transverse frequencies. Stability away from Γ wasn't calculated. Intensities are areas, averaged over directions and for a mole of the formula as it's written. A relative one has the largest as 100, and is null where symmetry forbids the line. Brackets give the direction of the field that is absorbed. Only the main shares of the kinetic energy are given.", "The values leave out spin–orbit coupling.", "The remaining notes are on the crystal's structure and ground state.", "The gap in r²SCAN is typically 20 to 30% too narrow, by our tests."], "values": {"infrared_active_lines": 17, "strongest_line_cm-1": 1272, "its_intensity_km_per_mol": 4561, "total_intensity_km_per_mol": 10447, "highest_polar_longitudinal_frequency_cm-1": 1385, "lines": [{"frequency_cm-1": 34, "symmetry": "E (⊥ c)", "relative_intensity": 0, "raman_active": true, "kinetic_energy": "O 79%"}, {"frequency_cm-1": 103, "symmetry": "E (⊥ c)", "relative_intensity": 8, "raman_active": true, "kinetic_energy": "Sn 61%, O 25%"}, {"frequency_cm-1": 115, "symmetry": "E (⊥ c)", "relative_intensity": 0, "raman_active": true, "kinetic_energy": "O 87%"}, {"frequency_cm-1": 161, "symmetry": "A2 (∥ c)", "relative_intensity": 3, "raman_active": false, "kinetic_energy": "Sn 58%, O 32%"}, {"frequency_cm-1": 214, "symmetry": "A1", "relative_intensity": null, "raman_active": true, "kinetic_energy": "O 86%", "motion": "shifts BO₃ groups"}, {"frequency_cm-1": 229, "symmetry": "E (⊥ c)", "relative_intensity": 2, "raman_active": true, "kinetic_energy": "O 84%, Al 16%", "motion": "turns BO₃ groups"}, {"frequency_cm-1": 241, "symmetry": "A2 (∥ c)", "relative_intensity": 0, "raman_active": false, "kinetic_energy": "O 82%", "motion": "turns BO₃ groups"}, {"frequency_cm-1": 288, "symmetry": "E (⊥ c)", "relative_intensity": 3, "raman_active": true, "kinetic_energy": "O 93%"}, {"frequency_cm-1": 374, "symmetry": "A1", "relative_intensity": null, "raman_active": true, "kinetic_energy": "O 81%", "motion": "turns BO₃ groups"}, {"frequency_cm-1": 420, "symmetry": "A2 (∥ c)", "relative_intensity": 10, "raman_active": false, "kinetic_energy": "O 49%, Al 40%"}, {"frequency_cm-1": 482, "symmetry": "E (⊥ c)", "relative_intensity": 38, "raman_active": true, "kinetic_energy": "O 51%, Al 46%"}, {"frequency_cm-1": 494, "symmetry": "E (⊥ c)", "relative_intensity": 1, "raman_active": true, "kinetic_energy": "O 53%, Al 43%"}, {"frequency_cm-1": 648, "symmetry": "A1", "relative_intensity": null, "raman_active": true, "kinetic_energy": "Al 65%, B 31%"}, {"frequency_cm-1": 713, "symmetry": "E (⊥ c)", "relative_intensity": 0, "raman_active": true, "kinetic_energy": "O 66%, Al 21%", "motion": "bends BO₃ groups"}, {"frequency_cm-1": 720, "symmetry": "A2 (∥ c)", "relative_intensity": 8, "raman_active": false, "kinetic_energy": "B 76%, O 23%", "motion": "bends BO₃ groups"}, {"frequency_cm-1": 726, "symmetry": "E (⊥ c)", "relative_intensity": 12, "raman_active": true, "kinetic_energy": "O 68%, Al 20%", "motion": "bends BO₃ groups"}, {"frequency_cm-1": 767, "symmetry": "A1", "relative_intensity": null, "raman_active": true, "kinetic_energy": "B 46%, O 33%, Al 22%", "motion": "bends BO₃ groups"}, {"frequency_cm-1": 1031, "symmetry": "A2 (∥ c)", "relative_intensity": 0, "raman_active": false, "kinetic_energy": "O 100%", "motion": "stretches B–O symmetrically"}, {"frequency_cm-1": 1040, "symmetry": "A1", "relative_intensity": null, "raman_active": true, "kinetic_energy": "O 96%", "motion": "stretches B–O symmetrically"}, {"frequency_cm-1": 1099, "symmetry": "A2 (∥ c)", "relative_intensity": 24, "raman_active": false, "kinetic_energy": "O 78%, Al 22%", "motion": "stretches Al–O"}, {"frequency_cm-1": 1272, "symmetry": "E (⊥ c)", "relative_intensity": 100, "raman_active": true, "kinetic_energy": "B 71%, O 28%", "motion": "stretches B–O antisymmetrically"}, {"frequency_cm-1": 1277, "symmetry": "E (⊥ c)", "relative_intensity": 20, "raman_active": true, "kinetic_energy": "B 72%, O 28%", "motion": "stretches B–O antisymmetrically"}]}, "structure": {"cell": {"a": 4.888, "c": 24.153}, "sites": [["Al", "6c", 0, 0, 0.4305], ["Sn", "3a", 0, 0, 0], ["B", "6c", 0, 0, 0.2648], ["O", "3b", 0, 0, 0.5], ["O", "18f", 0.0306, 0.6147, 0.9335]], "relaxed_in": "r²SCAN", "starting_structure": "a calculated one from the Open Quantum Materials Database"}, "ground_state": {"method": "r²SCAN", "program": "dft", "energy_above_hull_meV_per_atom": 118, "magnetic_order": "none"}, "notes_on_the_results": {"notes": ["The Born charges, as means over directions and each element's atoms, are 2.85 for Al, 3.14 for Sn, 2.13 for B and −1.87 for O. A line's dipole needn't follow from the mean Born charges, since their principal values run from 0.48 to 2.95 for B and from −3.11 to −0.88 for O."]}, "run_times": {"this_property": ["r²SCAN DFPT Γ-point phonons, permittivity and Born charges with their ground state (12 atoms, 64 k-points, further k-points of its own for the field's response): 27 s on 16 vCPUs (Intel Xeon)."]}}